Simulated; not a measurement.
{"formula": "Sc6RuIn3", "space_group": "P2_1/m", "property": "Mössbauer parameters", "of": {"nucleus": "99Ru"}, "method": {"name": "r²SCAN", "program": "dft", "known_error": "In our tests its isomer shifts missed 11 measured ones by 0.06 mm/s on average, of a range of 1.9."}, "notes": ["The parameters are for atoms at rest. Velocities are for the γ ray of 89.4 keV. The coupling is eQVzz, for the excited level's tabulated quadrupole moment Q of +231 mb (Stone, IAEA, INDC(NDS)-0833, 2021).", "The hyperfine field rests on the calculated magnetic order, leaves out its orbital and dipolar parts, which can be as large, and isn't given as a value. In our tests on two oxides, with parallel spins, it was 0.9 and 2.9 times the measured one.", "The isomer shift is against Ru metal, from the density at the nucleus by a straight line that is fitted to the measured shifts of 11 sites. Four of those are complex ions, which we calculated in salts of our own choice. We haven't compared this nucleus's calculated couplings with measured ones.", "Spin–orbit coupling is left out, which can move the gradients at and beside In. In our tests it moved some heavy elements' by next to nothing, and Bi's in Bi₂Se₃ by over half.", "The gradients are those of the magnetic state, whose order, uneven filling of the orbitals or slight distortion can give a site a gradient or an asymmetry that the structure's symmetry forbids.", "The remaining notes are on the crystal's structure and ground state.", "r²SCAN can give a metal moments that are too large, or that the real one lacks, and can choose the wrong order."], "values": {"sites": {"Ru": {"isomer_shift_mm_per_s": 0.01, "quadrupole_coupling_mm_per_s": -0.6, "Vzz_1e21_V_per_m2": -7.78, "asymmetry": 0.6, "Vzz_axis": "along b", "contact_hyperfine_field_T": null}}}, "structure": {"cell": {"a": 8.613, "b": 4.939, "c": 10.598, "beta": 106.93}, "sites": [["Sc", "2e", 0.0475, 0.25, 0.4183], ["Sc", "2e", 0.2843, 0.25, 0.006], ["Sc", "2e", 0.3691, 0.25, 0.3309], ["Sc", "2e", 0.4094, 0.25, 0.6418], ["Sc", "2e", 0.6445, 0.25, 0.1755], ["Sc", "2e", 0.8072, 0.25, 0.8286], ["Ru", "2e", 0.5395, 0.25, 0.9044], ["In", "2e", 0.1085, 0.25, 0.7185], ["In", "2e", 0.7201, 0.25, 0.5217], ["In", "2e", 0.9826, 0.25, 0.1184]], "relaxed_in": "r²SCAN", "starting_structure": "a calculated one from the Alexandria database"}, "ground_state": {"method": "r²SCAN", "program": "dft", "energy_above_hull_meV_per_atom": 53, "magnetic_order": "antiferromagnetic"}, "notes_on_the_results": {"notes": ["At Ru the calculation gives a contact hyperfine field of size 1.5 T.", "By Löwdin's projections, Ru's d orbitals hold 7.51 electrons, and dxy + dx²−y² − (dxz + dyz)/2 − dz² is +0.01, with z along the axis of Vzz. These counts move charge from anions to cations, so they compare only between sites with like neighbours, and to about 0.03 electron. A positive imbalance makes Vzz more positive, but uneven p orbitals, which aren't counted, often outweigh it."]}, "run_times": {"this_property": ["r²SCAN single point with electric field gradients, 2 runs (40 atoms, spin-polarised): 9.9 min (70 k-points) and 14 min (120 k-points) on 16 vCPUs (Intel Xeon).", "r²SCAN single point (40 atoms, 100 k-points, spin-polarised): 15 min on 16 vCPUs (Intel Xeon).", "Together these used 10 vCPU-hours."]}}